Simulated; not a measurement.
{"formula": "Ti5MoZn2", "space_group": "I4/mmm", "property": "Bader charges", "method": {"name": "r²SCAN, with Bader's analysis of the density", "program": "our DFT code", "known_error": "In our tests on over 100 crystals, our DFT code's and VASP's mean charges of an element differed by 0.01 e in the median, and by about 0.3 e at most, in perchlorates, where our DFT code's match a calculation with all the electrons."}, "notes": ["Sites are numbered by element in the order of the structure's list, and are given only where an element's atoms differ by 0.05 e or more.", "A Bader charge is not an oxidation state: in a salt it's usually smaller, and in an alloy it also counts how the atoms share the space.", "Our own script averages the atoms' charges, and gives any maximum of the density on a bond between two like atoms of a non-metal or metalloid to those atoms.", "Electrons between the atoms, as in an electride, count as an atom's unless the density has a maximum there.", "The remaining notes are on the crystal's structure and ground state.", "r²SCAN can give a metal moments that are too large, or that the real one lacks, and can choose the wrong order."], "values": {"mean_charges_e": {"Ti": 0.87, "Mo": -2.02, "Zn": -1.16}, "charges_of_unlike_sites_e": {"Ti1": 0.55, "Ti2": 0.95}, "mean_basin_volumes_Å3": {"Ti": 12.6, "Mo": 25.9, "Zn": 19.7}}, "structure": {"cell": {"a": 4.58, "c": 12.224}, "sites": [["Ti", "2a", 0, 0, 0], ["Ti", "8g", 0, 0.5, 0.1238], ["Mo", "2b", 0, 0, 0.5], ["Zn", "4e", 0, 0, 0.2494]], "relaxed_in": "r²SCAN", "starting_structure": "a calculated one from the Alexandria database"}, "ground_state": {"method": "r²SCAN", "program": "our DFT code", "energy_above_hull_meV_per_atom": 35, "magnetic_order": "ferromagnetic"}, "run_times": {"this_property": ["Our DFT code, r²SCAN single point with Bader charges (8 atoms, 1,024 k-points, spin-polarised): 33 s on 16 vCPUs (AMD EPYC)."]}}